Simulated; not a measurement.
{"formula": "RbGd3F10", "space_group": "P6_3mc", "property": "altermagnetism and spin splitting", "method": {"name": "r²SCAN", "program": "dft", "known_error": "Its classing of a given order agreed with a second analysis for all 137 antiferromagnets in our tests, and r²SCAN overstated the largest splitting by 40% in the one metal that we set against photoemission (Yang et al., arXiv:2405.12575)."}, "notes": ["These values belong to the calculated collinear order, which may well not be the real one, and another order would have others.", "The remaining notes are on the crystal's structure and ground state.", "The gap of a halide in r²SCAN is typically 25 to 35% too narrow, by our tests.", "r²SCAN can choose the wrong magnetic order, or give one to a crystal that really has none."], "caution": "Some of these results are doubtful; see the notes after them.", "structure": {"cell": {"a": 8.334, "c": 13.619}, "sites": [["Rb", "2a", 0, 0, 0], ["Rb", "2b", "1/3", "2/3", 0.2528], ["Gd", "6c", 0.1741, 0.8259, 0.7466], ["Gd", "6c", 0.4939, 0.5061, 0.507], ["F", "2b", "1/3", "2/3", 0.4617], ["F", "2b", "1/3", "2/3", 0.7956], ["F", "6c", 0.1103, 0.8897, 0.2133], ["F", "6c", 0.1842, 0.8158, 0.5709], ["F", "6c", 0.222, 0.778, 0.0442], ["F", "6c", 0.4807, 0.5193, 0.682], ["F", "12d", 0.0028, 0.3373, 0.8767]], "relaxed_in": "r²SCAN", "starting_structure": "a measured one from the Crystallography Open Database"}, "values": {"is_altermagnet": true, "largest_spin_moment_within_a_sphere_μB": 6.86, "wave_type": "d", "mean_splitting_in_the_top_1_eV_of_filled_states_eV": 0.002, "mean_splitting_in_the_bottom_1_eV_of_empty_states_eV": 0.0, "largest_splitting_in_those_filled_states_eV": 0.023, "is_clearly_below_other_sorts_of_order": false, "best_other_order_less_best_altermagnet_meV_per_magnetic_atom": null}, "ground_state": {"method": "r²SCAN", "program": "dft", "energy_above_hull_meV_per_atom": 0, "magnetic_order": "antiferromagnetic", "kind_of_order_is_decided_in_this_method": false}, "notes_on_the_results": {"notes": ["In the calculated order, spins are opposed in 2/3 of the Gd1–Gd1 pairs at 3.98 Å and in 1/3 of the Gd1–Gd2 pairs at 4.00 Å. An element's sites are numbered as they come in the structure. The real crystal's pattern can be another.", "It is an altermagnet, of d-wave type. No translation or inversion takes one spin's atoms to the other's, but a twofold screw rotation does. So the two spins' bands are split, with a sign that changes across two surfaces through Γ. Of the orders that were searched, the best that isn't an altermagnet came out no higher than it. That compares the best order of each sort on the structure and k-points of the search's rougher runs, and so leaves out what each gains by relaxing. An order that alternates from cell to cell is no altermagnet. For each of the 5 distinct ways to double the cell, the one that is most like this order was also run, with no atom moved from this order's own relaxed structure. The lowest of those, which alternates across the (100) planes, lies within 0.5 meV per Gd of it, which is too close to rank.", "The splittings leave out spin–orbit coupling, and are between each band and the same band of the other spin at its k-point. A mean splitting is over a mesh of 251 k-points that is skewed to keep off the planes where symmetry allows no splitting. The largest splitting found in the top 1 eV of the filled states is 0.023 eV, between −0.34 and −0.32 eV from the valence top, at a point near k = (0.3, 0, 0.17). Bands are paired in order of energy, which understates a splitting where they cross. Here k is in the reciprocal axes of the conventional cell.", "The remaining notes are on the crystal's structure and ground state.", "The magnetic order is undecided, since the lowest states are too close to rank with confidence."]}, "run_times": {"this_property": ["r²SCAN single point with band energies, 2 runs (56 atoms, 75 k-points, spin-polarised): 8.2 min (bands at 63 k-points) and 9.0 min (bands at 62 k-points) on 16 vCPUs (Intel Xeon).", "r²SCAN single point, 6 runs (spin-polarised): from 88 s (56 atoms, 4×4×4 k-mesh) to 8.7 min (112 atoms, 32 k-points) on 16 vCPUs (Intel Xeon), summing to 36 min.", "Together these used 14 vCPU-hours."]}}